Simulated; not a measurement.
{"formula": "NaFePO4", "space_group": "Pnma", "property": "band gap", "method": {"name": "HSE06, without phonons or spin–orbit coupling", "program": "dft", "known_error": "In our tests on 44 magnetic insulators of 3d metals, HSE06 missed the measured gap, mostly an edge of absorption, by 0.7 eV on average, and was usually too wide."}, "notes": ["Excitations within a partly filled d shell can absorb light far below this gap.", "Coordinates of k are in the reciprocal axes of the conventional cell.", "The remaining notes are on the crystal's structure and ground state.", "r²SCAN+U can choose the wrong magnetic order, or give one to a crystal that really has none."], "caution": "The crystal's structure or ground state is in some doubt; see the notes after the results.", "values": {"band_gap_eV": 4.07, "gap_type": "direct", "valence_top_at": "Γ", "conduction_bottom_at": "Γ", "least_direct_gap_eV": 4.07, "sizes_of_the_largest_moments_within_atomic_spheres_μB": {"Fe": 3.42}}, "structure": {"cell": {"a": 9.005, "b": 6.854, "c": 5.034}, "sites": [["Na", "4c", 0.1499, 0.25, 0.4707], ["Fe", "4a", 0, 0, 0], ["P", "4c", 0.3245, 0.25, 0.9664], ["O", "4c", 0.1519, 0.25, 0.9557], ["O", "4c", 0.3838, 0.25, 0.2543], ["O", "8d", 0.1204, 0.5673, 0.3203]], "relaxed_in": "r²SCAN+U (U = 2.5 eV on Fe)", "starting_structure": "a measured one from the Crystallography Open Database"}, "ground_state": {"method": "r²SCAN+U", "program": "dft", "energy_above_hull_meV_per_atom": 0, "band_gap_eV": 3.44, "magnetic_order": "antiferromagnetic"}, "notes_on_the_results": {"notes": ["The valence bands are as high at the zone-boundary point k = (0.5, 0, 0.5), to within 0.01 eV.", "The remaining notes are on the crystal's structure and ground state.", "The lowest calculated mixture of competing phases rests on the fitted energy of Fe, with which that metal's compounds are usually off by 0.1 eV for each of its atoms, and seldom by over 0.3. Alloys and other metal-rich compounds of Fe are left out in r²SCAN+U, and one of them might lower the mixture."]}, "run_times": {"this_property": ["HSE06 single point with band energies (28 atoms, 16 k-points, bands at 4 k-points, spin-polarised): 68 s on 16 vCPUs (AMD EPYC)."]}}